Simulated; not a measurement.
{"formula": "Y4CuTe2Se", "space_group": "P2/m", "property": "surface energy and work function", "of": {"face": "(0 0 1)", "termination": "half a plane of Te, with 2 Y at 1.97 Å beneath it as cut"}, "method": {"name": "r²SCAN+rVV10 on a slab", "program": "dft", "known_error": "In our r²SCAN tests, work functions were 0.2 eV too low on average and up to 0.7 (37 faces of 16 crystals), and five elements' mean surface energies within 21% of measurement; compounds' are untested."}, "notes": ["The surface stress is rough: in our test on one face of a metal, it went from 0.8 to 1.9 N/m with the mesh and the thickness.", "The cut leaves half of one plane on each side, and a face that ends in a whole plane can have very different values.", "The cut breaks 20.0 Y–Te (3.06 to 3.15 Å) bonds per nm², for the two new faces together.", "The slab is bare and stoichiometric. A learned potential (PET-OMat) chose its cut and starting positions, from which r²SCAN+rVV10 relaxed it. A reconstruction may have been missed, and no other thickness was tried.", "The values leave out spin–orbit coupling."], "values": {"surface_energy_J_per_m2": 1.08, "work_function_eV": 4.67, "tensile_surface_stress_averaged_over_directions_N_per_m": 0.5, "outer_atoms_move_out_from_slab_middle_A": {"Te": -0.03}}, "structure": {"cell": {"a": 7.359, "b": 4.076, "c": 7.387, "beta": 108.15}, "sites": [["Y", "2m", 0.2498, 0, 0.7775], ["Y", "2n", 0.2284, 0.5, 0.217], ["Cu", "1a", 0, 0, 0], ["Te", "1f", 0, 0.5, 0.5], ["Te", "1g", 0.5, 0, 0.5], ["Se", "1e", 0.5, 0.5, 0]], "relaxed_in": "r²SCAN+rVV10", "starting_structure": "a calculated one from the Alexandria database", "slab": {"atoms": 32, "thickness_A": 14.0, "surface_cell": {"a": 7.36, "b": 8.15, "gamma": 90.0}}}, "ground_state": {"method": "r²SCAN+rVV10", "program": "dft", "energy_above_hull_meV_per_atom": 31, "magnetic_order": "none"}, "run_times": {"this_property": ["The learned potential PET-OMat, first guess at the structure, which DFT may not use (8 atoms): 7 s on 4 vCPUs (AMD EPYC).", "The learned potential PET-OMat, screening and relaxations of candidate slabs, 3 runs (at most 112 atoms): from 23 s (1 face) to 2.2 min (13 faces) on 16 vCPUs, summing to 3.4 min.", "r²SCAN+rVV10 relaxation in a fixed cell, 3 runs (cell with vacuum, 5 steps): from 40 s (24 atoms, 45 k-points) to 92 s (32 atoms, 25 k-points) on 16 vCPUs, summing to 3.7 min.", "r²SCAN+rVV10 single point, 6 runs: from 17 s (8 atoms, 1,078 k-points) to 1.8 min (24 atoms, 98 k-points, cell with vacuum) on 16 vCPUs, summing to 6.3 min.", "Together these used 3.6 vCPU-hours.", "These runs were for 3 cuts of its faces together."]}}